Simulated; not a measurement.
{"formula": "ZnS", "space_group": "P3m1", "property": "elastic stiffness", "method": {"name": "r²SCAN, from the stresses under strains of about 1% with the atoms relaxed, at 0 K", "program": "dft", "known_error": "In our tests of r²SCAN on semiconductors and insulators without moments, the bulk modulus was typically 6% from the measured one (167 crystals), and the shear modulus 4%, mostly too high (57)."}, "notes": ["The constants are the independent ones, in Voigt's notation, with x along a and y in the plane of a and b.", "The first three moduli are a polycrystal's, as Hill's means of Reuss's and Voigt's bounds, and they give the sound speeds and the Debye temperature. The hydrostatic bulk modulus is a single crystal's, in the limit of zero pressure. The minimum conductivity is Cahill's estimate of what vibrations alone would carry in the same solid fully disordered, at high temperature, and isn't the crystal's.", "An elastically stable crystal can still have unstable vibrations.", "The remaining notes are on the crystal's structure and ground state.", "The gap in r²SCAN is typically 20 to 30% too narrow, by our tests."], "values": {"bulk_modulus_GPa": 78.5, "shear_modulus_GPa": 35.6, "young_modulus_GPa": 92.8, "poisson_ratio": 0.3, "elastically_stable": true, "elastic_constants_GPa": {"C11": 130, "C12": 59.4, "C13": 45.1, "C33": 147, "C44": 30.6, "C14": 3.9}, "density_g_per_cm3": 4.13, "hydrostatic_bulk_modulus_GPa": 78.5, "bulk_modulus_bounds_GPa": [78.5, 78.5], "shear_modulus_bounds_GPa": [34.8, 36.5], "universal_anisotropy_index": 0.24, "bulk_over_shear_modulus": 2.2, "young_moduli_along_x_y_z_GPa": [97.2, 97.2, 126], "linear_compressibilities_along_x_y_z_per_TPa": [4.29, 4.29, 4.16], "longitudinal_sound_speed_km_per_s": 5.52, "transverse_sound_speed_km_per_s": 2.94, "mean_sound_speed_km_per_s": 3.28, "debye_temperature_K": 362, "minimum_lattice_thermal_conductivity_W_per_m_K": 0.87}, "measured": ["Measured on ZnS (phase not stated): Debye temperature 315 K (calorimetric, limit T to 0 K).", "Measured on ZnS (β (cubic), F-43m): Debye temperature 340 K (single crystal).", "Measured on ZnS (phase not stated): Debye temperature 315 K.", "Measured on ZnS (phase not stated): Poisson's ratio 0.29.", "Measured on ZnS (phase not stated): Poisson's ratio 0.29 (FLIR grade).", "Measured on ZnS (F-43m): Poisson's ratio 0.32 (295 K, Voigt-Reuss-Hill average of measured elastic constants).", "Measured on ZnS (phase not stated): Young's modulus 75 GPa (CVD material).", "Measured on ZnS (F-43m): Young's modulus 74.5 GPa (Cleartran).", "Measured on ZnS (phase not stated): Young's modulus 74.5 GPa (CVD).", "Measured on ZnS (sphalerite, F-43m): bulk modulus 77.1 GPa (298 K, adiabatic, from single-crystal constants).", "Measured on ZnS (sphalerite, F-43m): bulk modulus 76.5 GPa.", "Measured on ZnS (β, F-43m): bulk modulus 76.6 GPa.", "Measured on ZnS (α, hexagonal, P63mc): density 3.98 g/cm³.", "Measured on ZnS (phase not stated): density 4.04 g/cm³.", "Measured on ZnS (phase not stated): density 4.09 g/cm³ (300 K).", "Measured on ZnS (sphalerite, F-43m): longitudinal speed of sound 5.38 km/s.", "Measured on ZnS (F-43m): longitudinal speed of sound 5.4 km/s (from the elastic moduli and density).", "Measured on ZnS (β, F-43m): longitudinal speed of sound 5.51 km/s.", "Measured on ZnS (β, F-43m): shear modulus 31.2 GPa.", "Measured on ZnS (sphalerite, F-43m): shear modulus 31.5 GPa (298 K).", "Measured on ZnS (sphalerite, F-43m): shear modulus 32.3 GPa (isotropic polycrystal average).", "Measured on ZnS (F-43m): transverse speed of sound 2.776 km/s (295 K, Voigt-Reuss-Hill average of measured elastic constants).", "Measured on ZnS (F-43m): transverse speed of sound 2.78 km/s (from the shear modulus and density)."], "structure": {"cell": {"a": 3.81, "c": 62.287}, "sites": [["Zn", "1a", 0, 0, 0], ["Zn", "1a", 0, 0, 0.1001], ["Zn", "1a", 0, 0, 0.2001], ["Zn", "1a", 0, 0, 0.3002], ["Zn", "1a", 0, 0, 0.45], ["Zn", "1a", 0, 0, 0.5501], ["Zn", "1a", 0, 0, 0.6502], ["Zn", "1a", 0, 0, 0.8], ["Zn", "1b", "1/3", "2/3", 0.05], ["Zn", "1b", "1/3", "2/3", 0.2501], ["Zn", "1b", "1/3", "2/3", 0.4001], ["Zn", "1b", "1/3", "2/3", 0.6001], ["Zn", "1b", "1/3", "2/3", 0.7501], ["Zn", "1b", "1/3", "2/3", 0.9], ["Zn", "1c", "2/3", "1/3", 0.1501], ["Zn", "1c", "2/3", "1/3", 0.3501], ["Zn", "1c", "2/3", "1/3", 0.5001], ["Zn", "1c", "2/3", "1/3", 0.7001], ["Zn", "1c", "2/3", "1/3", 0.85], ["Zn", "1c", "2/3", "1/3", 0.9501], ["S", "1a", 0, 0, 0.0626], ["S", "1a", 0, 0, 0.1627], ["S", "1a", 0, 0, 0.2627], ["S", "1a", 0, 0, 0.4126], ["S", "1a", 0, 0, 0.5126], ["S", "1a", 0, 0, 0.6127], ["S", "1a", 0, 0, 0.7626], ["S", "1a", 0, 0, 0.9625], ["S", "1b", "1/3", "2/3", 0.0125], ["S", "1b", "1/3", "2/3", 0.2126], ["S", "1b", "1/3", "2/3", 0.3626], ["S", "1b", "1/3", "2/3", 0.5626], ["S", "1b", "1/3", "2/3", 0.7126], ["S", "1b", "1/3", "2/3", 0.8625], ["S", "1c", "2/3", "1/3", 0.1126], ["S", "1c", "2/3", "1/3", 0.3127], ["S", "1c", "2/3", "1/3", 0.4625], ["S", "1c", "2/3", "1/3", 0.6626], ["S", "1c", "2/3", "1/3", 0.8125], ["S", "1c", "2/3", "1/3", 0.9126]], "relaxed_in": "r²SCAN", "starting_structure": "a calculated one from the Materials Project"}, "ground_state": {"method": "r²SCAN", "program": "dft", "energy_above_hull_meV_per_atom": 0, "magnetic_order": "none"}, "run_times": {"this_property": ["r²SCAN relaxation in a fixed cell for the elastic constants, 5 runs (40 atoms, 64 k-points): from 33 s (1 step) to 3.2 min (3 steps) on 16 vCPUs, summing to 10 min."]}}